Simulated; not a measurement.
{"formula": "C14H14ClN3O2", "space_group": "P2_1", "property": "relaxed structure and formation energy", "method": {"name": "r²SCAN+rVV10", "program": "dft", "known_error": "On molecular and organic crystals with hydrogen in our tests, none with a Hubbard U, it put 14 formation energies 0.1 eV per atom below their measured enthalpies, and made volumes 5% too small, on average. Its competing phases and elements may have used any of our builds. Put on one zero, their energies agreed within 0.13 meV per atom in nine of ten, but about one magnetic run in fifty ended in another state."}, "notes": ["The hull is built from a list of measured and predicted phases of these elements, in the same method. Most of those were relaxed by a learned potential and then loosely by DFT, which in a few left the potential's cell as it was.", "The formation energy leaves out zero-point energy, which matters with so much hydrogen.", "The cohesive energy is relative to free atoms, and not to free molecules.", "An organic compound can lie far above the hull and still keep, since its bonds change only over high barriers.", "The groups are judged by their atoms' distances, and leave out bonds to metals.", "A label such as C1 counts that element's sites, in the structure's order.", "The formation energy is relative to graphite, H₂ molecules, O₂ molecules, N₂ molecules and Cl₂ molecules.", "Our list of phases has no other structure of this formula, so none was compared.", "In a crystal of molecules, the gap in r²SCAN+rVV10 was typically 35 to 45% narrower than by G₀W₀ in our tests."], "structure": {"cell": {"a": 6.553, "b": 3.79, "c": 26.298, "beta": 94.67}, "sites": [["C", "2a", 0.028, 0, 0.4204], ["C", "2a", 0.0294, 0.7294, 0.3377], ["C", "2a", 0.0845, 0.6188, 0.2455], ["C", "2a", 0.109, 0.2651, 0.7788], ["C", "2a", 0.1005, 0.1778, 0.9444], ["C", "2a", 0.1322, 0.9062, 0.3786], ["C", "2a", 0.1767, 0.1434, 0.6617], ["C", "2a", 0.1784, 0.4169, 0.5797], ["C", "2a", 0.2501, 0.4632, 0.2244], ["C", "2a", 0.2812, 0.2385, 0.6201], ["C", "2a", 0.2769, 0.3848, 0.172], ["C", "2a", 0.3088, 0.3467, 0.9502], ["C", "2a", 0.4351, 0.1943, 0.1576], ["C", "2a", 0.4637, 0.1186, 0.1041], ["H", "2a", -0.0182, 0.3657, 0.931], ["H", "2a", 0.0625, 0.0765, 0.9813], ["H", "2a", 0.086, 0.3636, 0.8169], ["H", "2a", 0.1055, 0.1418, 0.4521], ["H", "2a", 0.0991, -0.0437, 0.9179], ["H", "2a", 0.1652, 0.4793, 0.7559], ["H", "2a", 0.1638, 0.4837, 0.1429], ["H", "2a", 0.2309, 0.0672, 0.7829], ["H", "2a", 0.2567, -0.0035, 0.6926], ["H", "2a", 0.2911, 0.9786, 0.377], ["H", "2a", 0.3123, 0.5799, 0.9745], ["H", "2a", 0.4402, 0.1657, 0.6192], ["H", "2a", 0.4277, 0.1662, 0.9656], ["H", "2a", 0.4521, 0.5893, 0.814], ["O", "2a", 0.3462, 0.1949, 0.0676], ["O", "2a", 0.3573, 0.4499, 0.8994], ["N", "2a", 0.1401, 0.6199, 0.2964], ["N", "2a", 0.3303, 0.4767, 0.3062], ["N", "2a", 0.395, 0.3835, 0.2631], ["Cl", "2a", 0.3141, 0.5473, 0.5289]], "relaxed_in": "r²SCAN+rVV10", "before_relaxation": {"source": "a measured one from the Crystallography Open Database", "space_group": "P2_1", "cell": {"a": 6.592, "b": 4.069, "c": 26.512, "beta": 94.37}, "sites": [["C", "2a", 0.0281, 0, 0.4189], ["C", "2a", 0.0318, 0.7262, 0.3397], ["C", "2a", 0.0905, 0.6195, 0.2477], ["C", "2a", 0.0998, 0.2628, 0.7765], ["C", "2a", 0.1083, 0.2408, 0.9432], ["C", "2a", 0.1299, 0.9075, 0.378], ["C", "2a", 0.1699, 0.1352, 0.6579], ["C", "2a", 0.1736, 0.4137, 0.5791], ["C", "2a", 0.2539, 0.4731, 0.2272], ["C", "2a", 0.2727, 0.2329, 0.617], ["C", "2a", 0.2852, 0.3986, 0.1751], ["C", "2a", 0.3127, 0.397, 0.9475], ["C", "2a", 0.4388, 0.225, 0.1604], ["C", "2a", 0.4672, 0.1541, 0.1072], ["H", "2a", 0.0091, 0.3968, 0.9298], ["H", "2a", 0.0742, 0.1701, 0.9761], ["H", "2a", 0.0816, 0.3119, 0.8113], ["H", "2a", 0.0943, 0.12, 0.4451], ["H", "2a", 0.1097, 0.0545, 0.921], ["H", "2a", 0.1318, 0.4611, 0.7591], ["H", "2a", 0.1906, 0.4785, 0.1503], ["H", "2a", 0.209, 0.1083, 0.7746], ["H", "2a", 0.2353, 0.0097, 0.6836], ["H", "2a", 0.2653, 0.9671, 0.3762], ["H", "2a", 0.3127, 0.588, 0.9694], ["H", "2a", 0.4086, 0.1763, 0.6151], ["H", "2a", 0.414, 0.2431, 0.9616], ["H", "2a", 0.4661, 0.6434, 0.8151], ["O", "2a", 0.3514, 0.2277, 0.0718], ["O", "2a", 0.3584, 0.4931, 0.8971], ["N", "2a", 0.1419, 0.6177, 0.2982], ["N", "2a", 0.3292, 0.4818, 0.3084], ["N", "2a", 0.3954, 0.3936, 0.2656], ["Cl", "2a", 0.3069, 0.5401, 0.5285]]}}, "values": {"formation_energy_eV_per_atom": -0.124, "energy_above_hull_meV_per_atom": 278, "cohesive_energy_eV_per_atom": 4.89, "band_gap_eV": 3.03, "gap_is_direct": true, "least_direct_gap_eV": 3.03, "density_g_per_cm3": 1.49, "volume_Å3_per_atom": 9.57, "magnetic_order": "none", "covalent_groups_of_non_metals_per_formula_unit": {"C14H14ClN3O2": 1}, "dimensions_of_bonding": 0, "is_polar": true, "nearest_neighbours_Å": {"C–H": 1.08, "C–O": 1.22, "N–N": 1.29, "C–C": 1.34, "C–N": 1.36, "C–Cl": 1.74}, "neighbours": {"C1, C6, C7, C10, C11 and C13": "1 H at 1.08 to 1.09 Å and 2 C at 1.34 to 1.46 Å (C–C–C 119 to 123°)", "C2, C3 and C9": "2 C at 1.39 to 1.48 Å and 1 N at 1.36 to 1.42 Å", "C4 and C5": "3 H at 1.09 Å and 1 C at 1.48 to 1.50 Å", "C8": "2 C at 1.39 Å (122° apart) and 1 Cl at 1.74 Å", "C12": "2 H at 1.09 Å (108° apart), 1 O at 1.45 Å and 1 C at 1.50 Å (O–C–C 107°)", "C14": "2 O at 1.22 and 1.35 Å and 1 C at 1.46 Å", "H1, H2, H3, H4, H5, H6, H7, H8, H9, H10, H11, H12, H13 and H14": "1 C at 1.08 to 1.09 Å", "O1": "1 C at 1.22 Å", "O2": "2 C at 1.35 and 1.45 Å (117° apart)", "N1": "2 C at 1.36 and 1.42 Å and 1 N at 1.36 Å", "N2": "2 N at 1.29 and 1.36 Å (108° apart)", "N3": "1 N at 1.29 Å and 1 C at 1.37 Å (N–N–C 110°)", "Cl": "1 C at 1.74 Å"}, "lowest_mixture_of_other_formulas": [{"formula": "NH3·H2O", "space_group": "Pbca", "share_of_atoms": 0.412, "formation_energy_eV_per_atom": -0.675}, {"formula": "C", "share_of_atoms": 0.412}, {"formula": "NH4Cl", "space_group": "P-43m", "share_of_atoms": 0.176, "formation_energy_eV_per_atom": -0.706, "structure_is_from": "the Materials Project"}], "energy_above_that_mixture_meV_per_atom": 278}, "measured": ["Measured at an unlisted temperature: a = 6.592 Å, b = 4.069 Å, c = 26.512 Å and β = 94.37° (Organic & biomolecular chemistry, 2020; COD 7157522). The relaxed volume is 8.2% smaller. In the measured cell, the relaxed fractional coordinates put every atom but H within 0.22 Å of its measured place, and every H within 0.37 Å. A measured place of H is often rough, above all where it was found with X-rays, which hardly see H and put it too near the atom that it is bonded to."], "notes_on_the_results": {"notes": ["DFT reaches this structure both by itself and after a learned potential has taken the relaxation's first steps. No distortion of lower symmetry was looked for, except any that an order of spins or orbitals brings, so the crystal may be unstable against one.", "Its volume ends 8% smaller and its cell's b ends 7% shorter than in the measured structure from which it began. The calculation leaves out thermal and zero-point expansion.", "The strongest bonds, judged by their lengths, form separate C₁₄H₁₄O₂N₃Cl groups, and the shortest contact between those is H–H at 2.12 Å. Between atoms other than H it is C–O at 3.13 Å.", "No moments survive from a start with parallel spins.", "The band gap is direct, at Γ."]}, "run_times": {"relaxation_and_ground_state": ["The learned potential PET-MAD, first guess at the structure, which DFT may not use (68 atoms): 31 s on 4 vCPUs (Intel Xeon).", "r²SCAN+rVV10 single point, 2 runs (68 atoms, 18 k-points, spin-polarised): 20 to 23 s each on 16 vCPUs.", "r²SCAN+rVV10 relaxation, 5 runs (68 atoms): from 15 s (18 k-points, 2 steps) to 74 s (18 k-points, 14 steps) on 16 vCPUs, summing to 2.7 min.", "r²SCAN+rVV10 single point with band energies, 2 runs (68 atoms, 18 k-points): 27 s (bands at 29 k-points) and 33 s (bands at 51 k-points) on 16 vCPUs (AMD EPYC).", "Together these used 72 vCPU-minutes."]}}